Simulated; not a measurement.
{"material": "amorphous In₇₉Ga₂₁ oxide", "family": "amorphous oxide semiconductors", "design": {"base": "In", "second": "Ga", "second_percent": 21, "third": null, "third_percent": 0, "fourth": null, "fourth_percent": 0}, "nominal_atomic_percent": {"Ga": 8.4, "In": 31.6, "O": 60.0}, "method": "One cell of this glass, which learned potentials quenched from the melt and DFT then relaxed. One cell's values scatter about the glass's. Springs kept the hot anions from pairing. So fast a quench leaves more disorder than a real glass has, and the composition may really crystallise or unmix. VASP then calculated the cells in r²SCAN+rVV10 at one k-point, without spin. A learned potential proposes how the ions follow a strain or a field, and directions in which it slides are pinned. That can leave one cell's modulus a fifth too high. The moduli are Voigt's averages, an upper bound. Neighbours are counted within 1.32 times the cation's usual distance to its three nearest anions, and their means are over the cations. The mean bond length averages each kind of bond's median. The formation energy is from the elements' crystals and molecules, with no correction. The electrons' responses are plain r²SCAN's. The spectrum is of independent electrons on a finer mesh, with the empty bands raised by HSE06's shift. Tauc's line is fitted where α is 30,000 to 200,000 per cm, and no gap is given where it ends well below the cells' lowest transitions. The index is at 633 nm, from ε∞ in a finite field, with that spectrum's dispersion.", "check_against_measurements": {"summary": "Against measurements on dense films and bulk glasses of oxides and oxynitrides, this method's mean error, and its root-mean-square error in a change, were: density 1% low and 5% (45 cases); Young's modulus 18% low and 21% (29 cases); index 1% high and 3% (34 cases); dielectric constant κ 3% low and 37% (76 cases); Tauc gap 13% low and 23% (31 cases, and 1 with no value). Over amorphous materials of all sorts, they were 1% high and 2% for 50 bond lengths, and 1% high and 13% for 53 coordination numbers. No formation energy or thermal conductivity was compared.", "properties": {"density": {"bar": "met", "least_change_taken_as_resolved": "12%"}, "Young's modulus": {"bar": "missed, with an error in a change of 21% (23% among films), against a bar of 11% and 64% for predicting no change", "least_change_taken_as_resolved": "26%"}, "refractive index": {"bar": "missed, with an error in a change of 4.1% among films, against a bar of 3.5% and 19% for predicting no change", "least_change_taken_as_resolved": "7%"}, "dielectric constant κ": {"bar": "missed, with an error in a change of 37% (45% among films), against a bar of 15% and 90% for predicting no change", "least_change_taken_as_resolved": "57%"}, "mean bond length": {"bar": "missed, with an error in a change of 2.7% among films, against a bar of 2% and 22% for predicting no change", "least_change_taken_as_resolved": "4%"}, "mean coordination number": {"bar": "missed, with an error in a change of 13% (15% among films), against a bar of 10% and 69% for predicting no change", "least_change_taken_as_resolved": "17%"}}}, "atoms_in_the_cell": {"Ga": 8, "In": 32, "O": 60}, "density_g_per_cm3": 6.712, "youngs_modulus_gpa": 100.665, "mean_coordination": 5.575, "mean_bond_length_angstrom": 2.123, "formation_energy_ev_per_atom": -1.824, "bulk_modulus_gpa": 100.359, "shear_modulus_gpa": 37.764, "failures": [], "structure_from_the_learned_potential": {"cubic_cell_side_angstrom": 10.86, "positions_angstrom": {"Ga": [[6.77, 6.228, 5.182], [5.309, 1.296, 3.908], [4.376, 4.586, 3.789], [1.309, 6.432, 8.797], [1.456, 7.792, 3.991], [4.57, 7.252, 2.285], [5.236, 5.806, 10.668], [7.229, 6.257, 8.664]], "In": [[9.454, 3.535, 8.291], [1.116, 1.231, 7.971], [9.319, 3.163, 5.065], [6.109, 3.501, 6.216], [2.391, 0.291, 2.549], [10.76, 0.25, 4.898], [10.46, 9.097, 1.881], [7.086, 4.25, 2.331], [4.042, 2.798, 0.795], [6.965, 9.618, 9.281], [1.977, 6.233, 1.257], [9.706, 0.632, 10.231], [4.633, 7.919, 8.384], [4.417, 9.219, 5.183], [3.666, 4.209, 8.193], [7.714, 9.23, 4.655], [8.419, 0.685, 7.163], [7.501, 8.075, 1.29], [6.882, 2.837, 10.198], [2.852, 1.764, 5.489], [5.187, 10.464, 0.922], [10.233, 8.562, 9.278], [1.495, 3.408, 2.846], [1.312, 4.805, 5.858], [8.235, 0.672, 2.317], [9.532, 6.621, 6.645], [9.748, 5.953, 3.489], [2.652, 9.88, 10.006], [9.655, 5.877, 10.744], [1.159, 3.438, 10.57], [1.941, 8.967, 7.036], [4.822, 0.92, 8.228]], "O": [[3.013, 9.821, 1.139], [7.464, 5.611, 6.868], [0.371, 6.629, 5.069], [8.028, 4.672, 4.195], [10.124, 0.226, 1.295], [10.293, 1.687, 6.705], [6.722, 6.927, 10.565], [0.654, 10.244, 9.398], [5.084, 5.822, 8.801], [0.015, 4.185, 4.059], [7.922, 2.682, 6.537], [2.805, 3.889, 4.664], [1.539, 0.008, 6.292], [8.046, 4.6, 9.56], [9.401, 8.148, 0.307], [0.329, 7.219, 2.484], [5.629, 5.874, 2.974], [1.978, 2.06, 1.202], [3.306, 4.36, 2.171], [9.049, 6.881, 8.748], [8.566, 9.226, 2.769], [2.614, 8.047, 8.863], [8.521, 5.887, 1.706], [2.889, 7.072, 2.988], [6.048, 8.04, 5.033], [2.915, 0.837, 8.966], [0.108, 4.875, 9.297], [3.769, 0.052, 4.251], [4.854, 9.571, 9.834], [3.92, 6.798, 0.568], [6.536, 0.012, 7.65], [2.668, 8.122, 5.338], [3.075, 4.05, 10.171], [2.182, 2.926, 7.124], [0.019, 2.194, 9.46], [9.397, 1.456, 3.885], [8.942, 10.121, 8.817], [10.174, 4.571, 6.619], [8.493, 7.169, 4.869], [5.273, 1.459, 10.411], [5.175, 5.195, 5.473], [0.348, 7.679, 7.611], [1.443, 1.559, 3.942], [5.64, 8.703, 2.139], [0.818, 7.045, 10.487], [0.527, 4.666, 1.272], [4.495, 1.204, 2.149], [9.173, 10.037, 5.85], [8.354, 1.839, 9.128], [0.892, 9.655, 3.512], [7.271, 10.219, 0.458], [5.729, 4.197, 0.556], [5.386, 3.048, 8.186], [5.675, 3.156, 3.683], [4.045, 9.618, 7.179], [6.649, 7.981, 8.041], [6.749, 0.171, 3.804], [4.905, 1.748, 5.827], [2.361, 5.669, 7.493], [7.76, 2.479, 1.323]]}}, "structure_relaxed_by_dft": {"cubic_cell_side_angstrom": 10.87, "positions_angstrom": {"Ga": [[6.781, 6.229, 5.191], [5.308, 1.29, 3.912], [4.38, 4.59, 3.792], [1.314, 6.443, 8.8], [1.459, 7.799, 3.997], [4.58, 7.259, 2.286], [5.235, 5.808, 10.678], [7.237, 6.26, 8.679]], "In": [[9.464, 3.545, 8.298], [1.117, 1.232, 7.991], [9.329, 3.166, 5.066], [6.122, 3.499, 6.23], [2.385, 0.293, 2.551], [10.775, 0.251, 4.903], [10.48, 9.103, 1.878], [7.096, 4.255, 2.329], [4.044, 2.804, 0.797], [6.974, 9.63, 9.29], [1.972, 6.238, 1.258], [9.703, 0.643, 10.249], [4.642, 7.933, 8.385], [4.426, 9.228, 5.179], [3.674, 4.221, 8.193], [7.724, 9.231, 4.659], [8.428, 0.685, 7.171], [7.51, 8.092, 1.293], [6.883, 2.84, 10.201], [2.851, 1.76, 5.496], [5.188, 10.481, 0.92], [10.237, 8.574, 9.29], [1.485, 3.408, 2.845], [1.313, 4.806, 5.865], [8.245, 0.669, 2.316], [9.544, 6.625, 6.655], [9.754, 5.962, 3.491], [2.652, 9.872, 10.018], [9.664, 5.888, 10.76], [1.159, 3.445, 10.577], [1.942, 8.982, 7.044], [4.82, 0.929, 8.226]], "O": [[3.008, 9.828, 1.146], [7.477, 5.604, 6.879], [0.373, 6.636, 5.079], [8.032, 4.677, 4.202], [10.135, 0.223, 1.3], [10.309, 1.694, 6.716], [6.729, 6.93, 10.587], [0.654, 10.255, 9.411], [5.09, 5.832, 8.804], [0.014, 4.192, 4.059], [7.932, 2.672, 6.532], [2.805, 3.884, 4.669], [1.539, 0.014, 6.301], [8.055, 4.602, 9.573], [9.408, 8.158, 0.311], [0.33, 7.222, 2.483], [5.644, 5.876, 2.976], [1.973, 2.063, 1.195], [3.298, 4.367, 2.169], [9.065, 6.878, 8.763], [8.588, 9.231, 2.775], [2.622, 8.044, 8.867], [8.522, 5.896, 1.713], [2.897, 7.067, 2.998], [6.054, 8.038, 5.029], [2.916, 0.82, 8.975], [0.121, 4.882, 9.3], [3.763, 0.053, 4.254], [4.861, 9.565, 9.852], [3.912, 6.801, 0.568], [6.542, 0.023, 7.668], [2.676, 8.135, 5.348], [3.081, 4.065, 10.175], [2.19, 2.928, 7.139], [0.014, 2.196, 9.477], [9.403, 1.455, 3.887], [8.952, 10.135, 8.824], [10.185, 4.578, 6.625], [8.508, 7.18, 4.875], [5.272, 1.459, 10.422], [5.178, 5.19, 5.485], [0.344, 7.694, 7.617], [1.437, 1.56, 3.947], [5.647, 8.722, 2.139], [0.82, 7.068, 10.501], [0.509, 4.674, 1.266], [4.489, 1.207, 2.149], [9.182, 10.051, 5.853], [8.359, 1.846, 9.133], [0.894, 9.666, 3.517], [7.283, 10.24, 0.465], [5.735, 4.195, 0.559], [5.398, 3.058, 8.203], [5.676, 3.154, 3.666], [4.055, 9.63, 7.179], [6.665, 7.99, 8.053], [6.758, 0.162, 3.806], [4.91, 1.752, 5.837], [2.369, 5.677, 7.489], [7.791, 2.485, 1.317]]}}, "run_times": ["melt and quench on the learned potential PET-MAD-S 1.6, 4 runs (100 atoms): 2,100 to 4,160 s each on 16 vCPUs (AMD EPYC, Intel Xeon).", "r²SCAN+rVV10 relaxation in VASP, 6 runs (100 atoms): 2,645 to 6,999 s each on 16 vCPUs (AMD EPYC, Intel Xeon).", "r²SCAN response to a field in VASP, 4 runs (100 atoms): 1,971 to 5,122 s each on 16 vCPUs (AMD EPYC).", "r²SCAN+rVV10 force constants in VASP, 4 runs (100 atoms): 1,336 to 2,499 s each on 16 vCPUs (AMD EPYC).", "r²SCAN+rVV10 elastic constants in VASP, 6 runs (100 atoms): 1,823 to 3,270 s each on 16 vCPUs (AMD EPYC, Intel Xeon).", "HSE06 levels in VASP, 4 runs (100 atoms): 212 to 392 s each on 16 vCPUs (AMD EPYC, Intel Xeon).", "r²SCAN optical spectrum in VASP, 4 runs (100 atoms): 1,193 to 2,923 s each on 16 vCPUs (AMD EPYC, Intel Xeon).", "melt and quench on the learned potential PET-MAD-S 1.6 (with VASP's single points, to correct its pressure), 2 runs (100 atoms): 2,698 to 4,990 s each on 16 vCPUs (AMD EPYC)."]}